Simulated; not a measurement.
{"step": "Si• + H₂S → Si–SH + H", "site": "a dangling bond on Si, backed by three O", "place": "4.6 Å into the amorphous SiO₂ from interface 1, the Si face, (0001), of 4H-SiC under SiO₂", "stack": "SiO₂ on the polar faces of 4H-SiC", "series": ["a molecule that passivates one dangling bond and frees an H atom (at H189, a dangling bond on Si, backed by three O) in a stack of SiO₂ on the polar faces of 4H-SiC, by the molecule", "the step X• + H₂S → X–SH + H (X is the site's own atom), at the dangling bonds in a stack of SiO₂ on the polar faces of 4H-SiC"], "model": "The clean cell has 282 atoms and is 11.1 × 11.1 Å in the plane. It repeats 15 Å of 4H-SiC and 11 Å of amorphous SiO₂, with no vacuum. In the plane the 4H-SiC has r²SCAN's lattice constant (a = 3.078 Å). The film is one small, fully bonded network of about 2.2 g/cm³, which stands in for the glass. Interface 1 has 11 Si–O bonds to the film, with one C adatom on three Si. Interface 2 has eight C–Si and three C–O bonds to the film. The cell is one of 48 networks that were annealed by switching bonds under a model of springs, with eight H atoms on chosen sorts of site. The learned potential PET-MAD relaxed the lowest, and r²SCAN chose among eight for a low energy, a clean gap, a small field in the channel and a usual density. The cell was aged until 47 anneals and pushes with PET-MAD proposed nothing that r²SCAN put 0.01 eV lower. r²SCAN then relaxed its atoms and its period. A real interface has many local structures, and this is only one.", "method": "Plane-wave PAW DFT in our DFT code, with waves that fade out about a cutoff of 510 eV and end at 561, the one k-point (¼, ¼, ¼) and 0.01 eV of Gaussian smearing. A model of springs sketched routes for this step, with its possible partners and the sides from which they meet. A learned potential followed those, and proposed 4 routes. The meta-GGA r²SCAN took a single point at each one's top, and relaxed the ends of each, with all atoms free in a fixed lattice. It ran a climbing-image nudged elastic band of five inner images on 2 of them, and the one with about the lowest top is given, with a preference for the named bonds and for low ends. The screened hybrid HSE06 then relaxed that route's ends and band again. The values in the double range-separated hybrid HISS and the long-range corrected hybrid LC-ωPBE are single points on HSE06's structures. The values in r²SCAN+rVV10 and the GGA RPBE are single points on r²SCAN's structures. The periodic images of each stage's fitted dipole are removed by this study's own model of layered dielectrics. Every functional's start, top and end were solved with a search for lower electronic states. This is one step at one site of one model, and another mechanism can be lower. The energies have no vibrations, tunnelling or temperature.", "known_errors": "Against 10 measured activation energies of H₂'s reaction with dangling bonds and of the H's loss, with zero-point terms, HSE06 was 0.35 eV off on average (16% of their size). That missed our marks, but beat predicting no change between like cases. The others' mean misses were: HISS 0.36 eV (17%), r²SCAN 0.39 eV (18%). At the Si and Ge of a channel, its barriers counted from H₂ in the gas were on average 0.33 eV too low (21%), and its energies to free an H atom 0.48 eV too high (18%). Some of the measured barriers count from H₂ dissolved in the oxide, which could move that first error by 0.1 eV (6%) either way. Those are all in Si, SiGe, SiC or SiO₂, and no other material's, passivant's or step's energy was checked. In 162 cases drawn at random, a wider search from another seed found a top over 0.1 eV lower in r²SCAN for 11, by up to 1.05 eV (65% of its barrier). In 124 cases, VASP's r²SCAN barrier on the same structures differed by 0.01 eV on average (0.9%). A site alone was relaxed once from the clean stack's structure, with no search for lower forms. ", "notes": ["In HSE06 the program warned that an end may lie above its minimum, which would make the barrier from it too low.", "In HSE06 the path dips at least 0.18 eV under its start on that side of the top, so the barrier from that dip is higher.", "In RPBE the top's final energy lies 0.01 eV under an end's, which stands for it."], "conventions": "The reaction energy is the end's less the start's. Each is this route's own local minimum, with the reactants or the products side by side, and their lowest form can lie well under it. Atoms keep their numbers in the clean stack, but for added ones and the site's own H, which follow those, and z runs across the layers. Each near atom is given in one periodic image, so a bond may cross the cell's edge. An IAO charge is an atom's charge in our DFT code's intrinsic atomic orbitals.", "bonds_in_HSE06": {"broken": ["S283–H285"], "formed": ["Si188–S283"]}, "barrier_eV": {"HSE06": 0.36, "HISS": 0.35, "LC-ωPBE": 0.42, "r²SCAN": 0.29, "r²SCAN+rVV10": 0.29, "RPBE": 0.45}, "reverse_barrier_eV": {"HSE06": 0.09, "HISS": 0.16, "LC-ωPBE": 0.2, "r²SCAN": 0.05, "r²SCAN+rVV10": 0.06, "RPBE": 0.0}, "reaction_energy_eV": {"HSE06": 0.28, "HISS": 0.19, "LC-ωPBE": 0.22, "r²SCAN": 0.24, "r²SCAN+rVV10": 0.23, "RPBE": 0.45}, "eV over the neutral dangling bond alone and H₂S in the gas": {"start": {"HSE06": 0.29, "HISS": 0.25, "LC-ωPBE": 0.31, "r²SCAN": 0.06, "r²SCAN+rVV10": -0.28, "RPBE": 0.74}, "top": {"HSE06": 0.65, "HISS": 0.6, "LC-ωPBE": 0.73, "r²SCAN": 0.35, "r²SCAN+rVV10": 0.01, "RPBE": 1.19}, "end": {"HSE06": 0.57, "HISS": 0.44, "LC-ωPBE": 0.53, "r²SCAN": 0.3, "r²SCAN+rVV10": -0.05, "RPBE": 1.19}}, "agreement_of_the_functionals": {"spread_of_the_barrier": "0.16 eV, or 44% of HSE06's barrier", "all_give_the_reaction_energy_one_sign": true}, "paths": {"HSE06": {"distance_along_it_angstrom": [0.0, 1.78, 3.77, 5.72, 7.84, 9.5, 10.56], "uncorrected_energy_eV": [0.0, -0.08, -0.18, 0.05, 0.09, 0.36, 0.28], "lengths_angstrom": {"Si188–S283": [2.86, 3.28, 3.32, 3.01, 2.99, 2.15, 2.1], "S283–H285": [1.34, 1.34, 1.34, 1.34, 1.35, 1.84, 2.82]}}, "r²SCAN": {"distance_along_it_angstrom": [0.0, 0.7, 1.36, 2.02, 2.79, 3.43, 4.5], "uncorrected_energy_eV": [0.0, 0.02, 0.05, 0.1, 0.19, 0.29, 0.24], "lengths_angstrom": {"Si188–S283": [2.92, 3.02, 3.0, 2.89, 2.53, 2.16, 2.1], "S283–H285": [1.34, 1.34, 1.35, 1.35, 1.4, 1.8, 2.78]}}}, "hydrogen's_vibrations_in_r²SCAN": {"moving_atoms_with_all_others_held": ["H285"], "harmonic_modes_per_cm": {"start": [224, 846, 2658], "top": ["162i", 299, 509], "end": [199, 249, 375]}, "zero_point_energy_to_add_eV": {"barrier": {"H": -0.181, "D": -0.128}, "reverse_barrier": {"H": -0.001, "D": -0.001}, "reaction_energy": {"H": -0.18, "D": -0.127}}}, "rates": {"about": "Estimates as (kT/h) exp(−barrier/kT), with any zero-point term above, and with no entropy or tunnelling. They are for atoms that already lie as at that end, so the supply of a reactant isn't in them. A barrier under 0.15 eV has none, nor has a path with no top between its ends, or an end that is held or that lies over a dip. The isotope ratio is from the harmonic partition functions of the modes above. An error of 0.1 eV is a factor of 18 at 125 °C, and of 6 at 400 °C.", "forward at 125 °C": {"log10_per_second": {"RPBE": 9.5}, "rate_over_that_with_D_for_every_moving_H": 4.5}, "forward at 400 °C": {"log10_per_second": {"RPBE": 11.1}, "rate_over_that_with_D_for_every_moving_H": 2.4}, "reverse at 125 °C": {"log10_per_second": {"HISS": 10.9, "LC-ωPBE": 10.4}, "spread_in_decades": 0.5, "rate_over_that_with_D_for_every_moving_H": 1.4}, "reverse at 400 °C": {"log10_per_second": {"HISS": 12.0, "LC-ωPBE": 11.7}, "spread_in_decades": 0.3, "rate_over_that_with_D_for_every_moving_H": 1.4}}, "electrons_in_HSE06": {"gap of 4H-SiC, eV": 3.13, "start": {"iao_charges": {"S283": -0.07, "H284": 0.13, "H285": 0.14, "Si188": 1.27}, "hirshfeld_spins": {"Si188": 0.55, "S283": 0.17}, "localised orbitals over the valence edge of 4H-SiC": [{"eV": -1.22, "spin": "down", "filling": 1.0, "largest_shares": {"S283": 0.45, "H284": 0.07}}, {"eV": 1.66, "spin": "up", "filling": 1.0, "largest_shares": {"Si188": 0.46, "S283": 0.2, "O224": 0.08}}]}, "top": {"iao_charges": {"S283": -0.19, "H284": 0.11, "H285": -0.06, "Si188": 1.54}, "hirshfeld_spins": {"H285": 0.54, "S283": 0.2, "Si188": 0.11}, "localised orbitals over the valence edge of 4H-SiC": [{"eV": -0.66, "spin": "down", "filling": 1.0, "largest_shares": {"S283": 0.67}}, {"eV": 0.55, "spin": "up", "filling": 1.0, "largest_shares": {"H285": 0.48, "S283": 0.23, "Si188": 0.14}}, {"eV": 3.98, "spin": "down", "filling": 0.0, "largest_shares": {"H285": 0.34, "S283": 0.1, "Si188": 0.1}}]}, "end": {"iao_charges": {"S283": -0.27, "H284": 0.11, "H285": 0.01, "Si188": 1.58}, "hirshfeld_spins": {"H285": 0.78}, "localised orbitals over the valence edge of 4H-SiC": [{"eV": -0.59, "spin": "up", "filling": 1.0, "largest_shares": {"S283": 0.67}}, {"eV": -0.58, "spin": "down", "filling": 1.0, "largest_shares": {"S283": 0.67}}]}}, "ends_in_HSE06": {"start": [{"atom": "S283", "bonds_angstrom": {"H284": 1.338, "H285": 1.34}, "bond_angles_degrees": [92.8]}, {"atom": "H284", "bonds_angstrom": {"S283": 1.338}}, {"atom": "H285", "bonds_angstrom": {"S283": 1.34}}, {"atom": "Si188", "bonds_angstrom": {"O274": 1.633, "O276": 1.639, "O224": 1.696}, "bond_angles_degrees": [101.6, 105.0, 105.3]}], "end": [{"atom": "S283", "bonds_angstrom": {"H284": 1.335, "Si188": 2.098}, "bond_angles_degrees": [97.3]}, {"atom": "H284", "bonds_angstrom": {"S283": 1.335}}, {"atom": "H285", "bonds_angstrom": {}}, {"atom": "Si188", "bonds_angstrom": {"O274": 1.603, "O276": 1.613, "O224": 1.658, "S283": 2.098}, "bond_angles_degrees": [100.0, 105.6, 107.0, 108.4, 115.1, 119.9]}]}, "near_atoms_in_HSE06_angstrom": {"start": {"H285": [1.87, -0.02, -0.19], "S283": [0.91, -0.95, -0.21], "H284": [0.19, -0.28, -1.11], "O228": [0.16, 0.67, 2.74], "O231": [-2.72, -0.84, 0.22], "O254": [1.13, 2.09, -1.61], "O275": [-1.29, -2.07, 2.0], "Si212": [-2.14, -2.3, 0.64], "O252": [0.76, 3.15, 0.64], "O259": [-1.36, -2.87, -0.67], "Si197": [0.3, 3.27, -0.91], "O249": [1.29, -1.53, 2.8], "O239": [-1.24, 3.13, -1.43], "Si218": [1.83, 1.59, -2.96], "O235": [0.77, 0.7, -3.77], "Si188": [2.08, -2.43, -2.36], "O262": [2.89, 0.72, 2.74], "O245": [3.03, 0.58, -2.55], "O276": [3.46, -2.28, -1.48], "O264": [-1.3, -0.78, -4.49], "Si193": [-1.89, -3.8, -1.91], "O274": [1.72, -4.0, -2.13], "O281": [-2.24, -2.91, -3.24], "O224": [2.57, -2.31, -3.98], "O248": [0.13, -2.97, -4.19], "Si211": [-1.35, -2.39, -4.48], "Si205": [1.44, -2.63, -5.07], "Si199": [0.79, -5.27, -2.42], "Si203": [4.93, -2.44, -2.11], "O247": [5.2, -1.04, -2.89], "O244": [4.99, -3.75, -3.07]}, "top, those over 0.1 Å from the start": {"H285": [0.0, 0.0, 0.0], "S283": [0.94, -1.09, -1.15], "H284": [-0.22, -1.3, -1.77], "O259": [-1.42, -2.95, -0.67], "Si188": [2.13, -2.49, -2.27], "O224": [2.46, -2.22, -3.87]}, "end, those over 0.1 Å from the start": {"H285": [-0.69, 0.8, 0.05], "S283": [0.96, -1.14, -1.16], "H284": [-0.19, -1.34, -1.82], "O259": [-1.42, -2.96, -0.67], "Si188": [2.13, -2.49, -2.25], "O276": [3.52, -2.37, -1.44], "O224": [2.44, -2.2, -3.86]}}, "other_routes_in_r²SCAN": ["Its top lies 0.01 eV over the given one's."], "run_times": ["r²SCAN relaxation in our DFT code (282 atoms): 48 s on 16 vCPUs (AMD EPYC).", "r²SCAN single point with a search for lower states in our DFT code, 5 runs (281 to 284 atoms): 100 to 471 s each on 16 vCPUs (AMD EPYC, Intel Xeon).", "sketches of the reaction's routes from a model of springs: 5 s on 2 vCPUs (AMD EPYC).", "searches for saddles and their ends with a learned potential, and not DFT (284 atoms): 68 s on one shared H100.", "r²SCAN single point in our DFT code, 4 runs (284 atoms): 70 to 232 s each on 16 vCPUs (Intel Xeon).", "r²SCAN relaxation of a reaction's end in our DFT code, 9 runs (281 to 284 atoms): 83 to 340 s each on 16 vCPUs (AMD EPYC, AMD EPYC 9755, Intel Xeon).", "r²SCAN elastic band in our DFT code, 2 runs (284 atoms): 2,941 to 4,340 s each on 16 vCPUs (AMD EPYC 9755, Intel Xeon).", "HSE06 relaxation in our DFT code (282 atoms): 221 s on 16 vCPUs (AMD EPYC).", "HSE06 single point with a search for lower states in our DFT code, 2 runs (281 to 282 atoms): 29 to 37 s each on one H200.", "HSE06 relaxation of a reaction's end in our DFT code, 2 runs (284 atoms): 620 to 780 s each on 16 vCPUs (AMD EPYC 9R45, Intel Xeon).", "HSE06 elastic band in our DFT code (284 atoms): 8,900 s on 32 vCPUs (AMD EPYC).", "HSE06 single point with a search for lower states in our DFT code, 3 runs (284 atoms): 544 to 1,766 s each on 32 vCPUs (AMD EPYC, Intel Xeon).", "HSE06 relaxation of a reaction's end in our DFT code (281 atoms): 16 s on one H200.", "HISS single point with a search for lower states in our DFT code, 3 runs (284 atoms): 563 to 830 s each on 32 vCPUs (AMD EPYC, Intel Xeon).", "HISS single point with a search for lower states in our DFT code, 2 runs (281 to 282 atoms): 45 to 53 s each on one H200.", "RPBE single point with a search for lower states in our DFT code, 5 runs (281 to 284 atoms): 92 to 178 s each on 16 vCPUs (AMD EPYC, Intel Xeon).", "r²SCAN+rVV10 single point with a search for lower states in our DFT code, 5 runs (281 to 284 atoms): 80 to 359 s each on 16 vCPUs (AMD EPYC, AMD EPYC 9755, Intel Xeon).", "LC-ωPBE single point with a search for lower states in our DFT code, 3 runs (284 atoms): 1,552 to 2,037 s each on 32 vCPUs (AMD EPYC, Intel Xeon).", "LC-ωPBE single point with a search for lower states in our DFT code, 2 runs (281 to 282 atoms): 68 s each on one H200.", "r²SCAN displacements of hydrogen in our DFT code, 3 runs (284 atoms): 258 to 855 s each on 16 vCPUs (AMD EPYC, Intel Xeon)."]}